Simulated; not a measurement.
{"formula": "PdTe2", "space_group": "P-3m1", "property": "relaxed structure and ground state", "method": {"name": "LDA", "program": "dft", "in_general": "The crystal is relaxed with density functional theory in a plane-wave PAW code, using LDA, the local density approximation, with spin. DFT starts from a learned potential's guess (PET-MAD or PET-OMat) where that lies near the starting structure, and from the starting structure too where the guess goes far. A few collinear magnetic orders are tried wherever a moment survives, and the relaxation keeps the starting symmetry unless such an order lowers it. All this is at 0 K, for perfectly ordered crystals, without zero-point energy, spin–orbit coupling, a Hubbard U or long-range dispersion forces.", "caveats": ["Its PAW files were made for PBE, and in tests two programs' LDA formation energies typically differed by 0.01 eV per atom, and by 0.02 in oxides."]}, "structure": {"cell": {"a": 4.01, "c": 5.037}, "sites": [["Pd", "1a", 0, 0, 0], ["Te", "2d", "1/3", "2/3", 0.2672]], "relaxed_in": "LDA", "starting_structure": "a measured one from the Crystallography Open Database", "before_relaxation": {"space_group": "P-3m1", "cell": {"a": 4.024, "c": 5.113}, "sites": [["Pd", "1a", 0, 0, 0], ["Te", "2d", "1/3", "2/3", 0.2663]]}}, "values": {"volume_Å3_per_atom": 23.38, "density_g_per_cm3": 8.56, "formation_energy_eV_per_atom": -0.378, "band_gap_eV": 0.0, "magnetic_order": "none"}, "measured": ["Measured at 113 K: a = 4.024 Å and c = 5.113 Å (Pell et al., Acta Crystallographica C, 1996; COD 2004955). The relaxed volume is 2.2% smaller. In the measured cell, the relaxed fractional coordinates put every atom within 0.01 Å of its measured place."], "notes_on_the_results": {"notes": ["Relaxed PdTe₂: space group P-3m1, 3 atoms in the primitive cell, 23.38 Å³ per atom, 8.56 g/cm³", "Neighbours: Pd has 6 Te at 2.68 Å [PdTe₆ octahedron, angles 83 to 97°]. Te has 3 Pd at 2.68 Å.", "The strongest bonds, judged by their lengths, form layers, and the shortest contact between those is Te–Te at 3.30 Å.", "Formation energy: −0.378 eV per atom, from fcc Pd (space group Fm-3m) and trigonal Te (space group P3_121).", "Magnetism: no moments. No lower state came from starting with parallel spins.", "Band gap (LDA): none, so it is a metal. The density of states at the Fermi level, averaged over about 0.1 eV, is 0.47 per eV per atom."]}, "run_times": {"this_calculation": ["LDA single point, 4 runs (3 atoms): from 4 s (525 k-points, light settings) to 10 s (525 k-points, spin-polarised, light settings) on 4 vCPUs, summing to 30 s.", "LDA relaxation (3 atoms, 486 k-points, 7 steps): 7 s on 4 vCPUs (AMD EPYC).", "LDA relaxation (3 atoms, 3,757 k-points, 5 steps): 8 s on 16 vCPUs (AMD EPYC).", "LDA single point with band energies (3 atoms, 800 k-points, bands at 359 k-points): 7 s on 4 vCPUs (AMD EPYC).", "Together these used 5.1 vCPU-minutes."]}}